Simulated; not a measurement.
{"formula": "Ca3HoSb3", "space_group": "Cc", "property": "refractive index and optical absorption", "method": {"name": "r²SCAN+rVV10 by independent particles, moved to HSE06's gap, without excitons, local fields, phonons or spin–orbit coupling", "program": "our DFT code", "known_error": "We have no test with 4f electrons held in the core, and in our tests on 54 other crystals with direct gaps over 1.2 eV, it missed the refractive index measured below the gap by 3% on average."}, "notes": ["The 4f electrons of Ho are held in the core, so every transition from or to them is missing, and the real crystal can absorb light below these onsets.", "The onsets share the error of HSE06's gap. In our tests on six semiconductors with 4f electrons in the core, HSE06's gap was narrower than the measured one, mostly an edge of absorption, by 0.35 eV on average and by up to 0.6.", "The remaining notes are on the crystal's structure and ground state.", "Ho is calculated as trivalent, with its 4f electrons held in the core, so their moment and levels are left out. Its PAW file is pslibrary's, regenerated with an added f projector that was set by agreement with VASP.", "Without spin–orbit coupling, a narrow gap in r²SCAN+rVV10 of a compound of Sb, Te, Hg or Tl can be too wide as well as too narrow.", "With spin–orbit coupling a gap in r²SCAN+rVV10 is usually too narrow, so it needn't be nearer the real one than the gap without.", "The ground state's values with spin–orbit coupling are our DFT code's without it, plus the changes that VASP finds in r²SCAN, since our DFT code can't add it with our PAW files that hold 4f electrons in the core."], "caution": "Some of these results are doubtful; see the notes after them.", "values": {"refractive_index_at_long_wavelengths": 3.46, "electronic_permittivity": 12.0, "refractive_index_at_589_nm": 3.97, "refractive_index_at_589_nm_by_polarisation": {"along b": 3.94, "at 47° from c": 3.95, "at 12° from a": 4.01}, "birefringence_at_long_wavelengths": 0.072, "birefringence_at_589_nm": 0.064, "abbe_number": null, "onset_of_direct_absorption_at_1_per_μm_eV": 1.3, "onset_above_band_gap_eV": 0.32, "onset_of_direct_absorption_at_10_per_μm_eV": 1.66, "direct_absorption_at_589_nm_per_μm": 36, "efficiency_of_an_ideal_solar_cell_0.5_μm_thick_by_direct_absorption_percent": 22.3}, "structure": {"cell": {"a": 9.353, "b": 13.131, "c": 8.121, "beta": 125.07}, "sites": [["Ca", "4a", 0, 0.0005, 0], ["Ca", "4a", 0.1, 0.2481, 0.2121], ["Ca", "4a", 0.3141, 0.1791, 0.847], ["Ho", "4a", 0.0682, 0.4264, 0.8522], ["Sb", "4a", 0.2408, 0.3811, 0.603], ["Sb", "4a", 0.3188, 0.06, 0.483], ["Sb", "4a", 0.4268, 0.31, 0.2226]], "relaxed_in": "r²SCAN+rVV10", "starting_structure": "a guess, made by putting other elements into another crystal's structure, and relaxing or resizing it with learned potentials"}, "ground_state": {"method": "r²SCAN+rVV10", "program": "our DFT code", "energy_above_hull_meV_per_atom": 0, "magnetic_order_without_4f_moments": "none"}, "notes_on_the_results": {"notes": ["Every transition is moved up by 0.28 eV, which makes the least direct gap 1.27 eV, as in HSE06. The band gap in HSE06 is 0.97 eV, and without phonons nothing is absorbed between the two.", "The transition across r²SCAN+rVV10's least direct gap, at Γ, is allowed: its Kane energy 2|p|²/m is 1.49 eV, as a mean over polarisations. Several states lie at each end, and the Kane energy is summed over those at one end. Another strong transition lies only 0.06 eV higher, and isn't counted.", "The polarisations' onsets lie close together: their spread, from where one reaches 1 per μm to where all do, is 0.02 eV.", "Up to 8 eV, the mean ε₂, smoothed by 0.1 eV, has a peak of 14 at 2.5 eV.", "Light of 589 nm lies above the direct gap, so the index there is the real part of a complex one, which we haven't tested and which can change fast with the wavelength. The mean index doesn't rise from 656 nm to 486, where it is 4.56 and 3.67, so it has no Abbe number.", "Sunlight (AM1.5G) offers 49.7 mA/cm² above the band gap of 0.97 eV, of which a film 500 nm thick on a mirror, with no reflection at its front, absorbs 35.8 by direct transitions. With only the radiative loss of a perfect absorber with that gap, a film's efficiency would be 22.3%. With so indirect a gap a real film also absorbs with a phonon's help, as silicon does, and could be far more efficient.", "Spin–orbit coupling, which is left out, narrows the least direct gap by an estimated 0.20 eV, and may move the onsets by as much.", "The remaining notes are on the crystal's structure and ground state.", "The ground state's band edges weren't searched for again with spin–orbit coupling, so its gap with that may be too wide."]}, "run_times": {"this_property": ["Our DFT code, HSE06 single point with band energies (14 atoms, 32 k-points, bands at 2 k-points): 6.9 min on 16 vCPUs (Intel Xeon).", "Our DFT code, r²SCAN+rVV10 single point with independent-particle optics (14 atoms, 90 k-points, 198 bands, k·p interpolation between the k-points): 3.0 min on 16 vCPUs (Intel Xeon).", "Our DFT code, r²SCAN+rVV10 single point with independent-particle optics (14 atoms, 90 k-points, 1 k-point for the optics, 63 empty bands): 61 s on 16 vCPUs (Intel Xeon).", "Together these used 2.9 vCPU-hours."]}}